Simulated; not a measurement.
{"series": "Loss of OSiMe3 from Sn(OSiMe3)Z3 as a radical, in the gas", "what_changes": "the ligand Z, which stays", "about": "These values are gathered from the members' own records, and the series may have further members that aren't given here. A pair of members is compared in the methods that have both. The methods disagree on it if two put it in opposite orders, each by more than any stated margin, and it's otherwise too close to tell if one is within that margin. Signs are counted likewise. A percentage is null where the mean size is within the margin. Agreement between methods doesn't show that they're right.", "quantities": [{"quantity": "the reaction's enthalpy at 298 K, in kJ/mol", "methods_and_checks": ["Single points, in Gaussian bases, on PBE0-D3(BJ) structures, with shared vibrational and spin–orbit terms. CCSD(T) is in a triple-zeta basis, with MP2's correction to quadruple zeta. A member may never have been made. The check that follows covers only the members that are marked as within it. On 36 measured main-group bond enthalpies (nearly all to H, halogens or alkyls, and none of them to Ga or In), ωB97M-V is off by a mean of 10 kJ/mol (3.1%), and passes the marks that were set beforehand."], "members": [{"member": "SnH3(OSiMe3) (Z = H)", "ωB97M-V": 393.4, "PBE0-D3(BJ)": 378.6, "r²SCAN-D4": 372.3, "ωB97M(2)": 403.2, "CCSD(T)": 404.6}, {"member": "SnMe3(OSiMe3) (Z = Me)", "ωB97M-V": 421.6, "PBE0-D3(BJ)": 405.3, "r²SCAN-D4": 398.4, "ωB97M(2)": 430.8, "CCSD(T)": 433.8}, {"member": "SnCl3(OSiMe3) (Z = Cl)", "ωB97M-V": 377.7, "PBE0-D3(BJ)": 360.0, "r²SCAN-D4": 352.3, "ωB97M(2)": 391.3, "CCSD(T)": 392.3}, {"member": "Sn(OSiMe3)4 (Z = OSiMe3, trimethylsiloxo)", "ωB97M-V": 399.5, "PBE0-D3(BJ)": 384.5, "r²SCAN-D4": 372.2, "ωB97M(2)": 407.5}], "agreement": {"margin": 4.0, "all methods": {"on_each_member's_sign": {"agree": 4, "disagree": 0}, "on_each_pair's_order": {"agree": 5, "disagree": 0, "too_close_to_tell": 1}}, "PBE0-D3(BJ) against ωB97M-V": {"on_each_member's_sign": {"agree": 4, "disagree": 0}, "on_each_pair's_order": {"agree": 6, "disagree": 0}, "mean_difference": -15.9, "mean_absolute_difference_as_percent_of_the_mean_size": 4.0, "mean_absolute_difference_in_changes_between_members_as_percent_of_their_mean_size": 7.3}, "r²SCAN-D4 against ωB97M-V": {"on_each_member's_sign": {"agree": 4, "disagree": 0}, "on_each_pair's_order": {"agree": 5, "disagree": 0, "too_close_to_tell": 1}, "mean_difference": -24.2, "mean_absolute_difference_as_percent_of_the_mean_size": 6.1, "mean_absolute_difference_in_changes_between_members_as_percent_of_their_mean_size": 15.1}, "ωB97M(2) against ωB97M-V": {"on_each_member's_sign": {"agree": 4, "disagree": 0}, "on_each_pair's_order": {"agree": 6, "disagree": 0}, "mean_difference": 10.2, "mean_absolute_difference_as_percent_of_the_mean_size": 2.5, "mean_absolute_difference_in_changes_between_members_as_percent_of_their_mean_size": 12.6}, "CCSD(T) against ωB97M-V": {"on_each_member's_sign": {"agree": 3, "disagree": 0}, "on_each_pair's_order": {"agree": 3, "disagree": 0}, "mean_difference": 12.7, "mean_absolute_difference_as_percent_of_the_mean_size": 3.2, "mean_absolute_difference_in_changes_between_members_as_percent_of_their_mean_size": 7.7}}}, {"quantity": "the length of the bond that breaks, in Å", "methods_and_checks": ["Relaxed in PBE0-D3(BJ), in the DFT code. On 33 measured gas-phase bond lengths, PBE0-D3(BJ) is off by a mean of 0.009 Å (0.5%), and passes the marks that were set beforehand."], "members": [{"member": "SnH3(OSiMe3) (Z = H)", "PBE0-D3(BJ)": 1.957}, {"member": "SnMe3(OSiMe3) (Z = Me)", "PBE0-D3(BJ)": 1.976}, {"member": "SnCl3(OSiMe3) (Z = Cl)", "PBE0-D3(BJ)": 1.911}, {"member": "Sn(OSiMe3)4 (Z = OSiMe3, trimethylsiloxo)", "PBE0-D3(BJ)": 1.932}]}]}